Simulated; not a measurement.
{"formula": "Y2Ru5SiB2", "space_group": "P4/mbm", "property": "Bader charges", "method": {"name": "r²SCAN, with Bader's analysis of the density", "program": "our DFT code", "known_error": "In our tests on over 100 crystals, our DFT code's and VASP's mean charges of an element differed by 0.01 e in the median, and by about 0.3 e at most, in perchlorates, where our DFT code's match a calculation with all the electrons."}, "notes": ["Sites are numbered by element in the order of the structure's list, and are given only where an element's atoms differ by 0.05 e or more.", "A Bader charge is not an oxidation state: in a salt it's usually smaller, and in an alloy it also counts how the atoms share the space.", "Our own script averages the atoms' charges, and gives any maximum of the density on a bond between two like atoms of a non-metal or metalloid to those atoms.", "Electrons between the atoms, as in an electride, count as an atom's unless the density has a maximum there."], "structure": {"cell": {"a": 9.456, "c": 3.058}, "sites": [["Y", "4g", 0.1758, 0.6758, 0], ["Ru", "2c", 0, 0.5, 0.5], ["Ru", "8j", 0.0677, 0.2121, 0.5], ["Si", "2a", 0, 0, 0], ["B", "4g", 0.377, 0.877, 0]], "relaxed_in": "r²SCAN", "starting_structure": "a calculated one from the Alexandria database"}, "values": {"mean_charges_e": {"Y": 1.6, "Ru": -0.51, "Si": 0.17, "B": -0.42}, "charges_of_unlike_sites_e": {"Ru1": -0.43, "Ru2": -0.53}, "mean_basin_volumes_Å3": {"Y": 12.5, "Ru": 16.4, "Si": 13.1, "B": 8.2}}, "ground_state": {"method": "r²SCAN", "program": "our DFT code", "energy_above_hull_meV_per_atom": 40, "magnetic_order": "none"}, "run_times": {"this_property": ["Our DFT code, r²SCAN single point with Bader charges (20 atoms, 324 k-points): 21 s on 16 vCPUs (AMD EPYC)."]}}